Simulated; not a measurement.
{"material": "amorphous Hf₄₆Al₂₅Zr₁₇Si₁₂ oxide", "nominal_atomic_percent": {"Al": 8.7, "Hf": 16.0, "O": 65.22, "Si": 4.17, "Zr": 5.91}, "how_its_cells_were_made": "The learned potential PET-MAD-S 1.6 cooled 6 melts of about 100 atoms (starting temperature 4000 to 4500 K) at 89 to 98 K/ps, with its pressure corrected to DFT's, to 45% of their starting temperature, and then to 300 K in a few ps. VASP, in r²SCAN+rVV10 without spin, then relaxed each glass's atoms and volume at 0 K. Springs kept the hot anions from pairing. So fast a quench leaves more disorder than a real glass has, and the composition may really crystallise or unmix.", "cells": 6, "density": {"method": "The volume that VASP's r²SCAN+rVV10 gave after the learned potential's quench.", "known_error": "It was 4% from the measured density (root mean square) in 45 oxide glasses and dense films.", "g_per_cm3": 6.71}, "thermal_conductivity": {"method": "Calculated by the harmonic theory of Allen and Feldman, in r²SCAN+rVV10 without spin, by our plane-wave PAW DFT code. That relaxed each cell's atoms again at its volume, to 0.003 eV/Å, and found its force constants by perturbation theory, at 500 eV and Γ. They were interpolated to 4×4×4 wavevectors, with the long-ranged forces of the Born charges. A mode's diffusivity sums its couplings to the others by the heat flux, and we gave that sum's delta function a Gaussian's standard deviation of 1.2 to 1.3 meV, which is four spacings of the lower half of the modes. The modes have Bose–Einstein statistics, and the structure is frozen at every temperature. Anharmonicity, the long free paths of sound waves, any electrons' heat and a film's interfaces are left out.", "known_error": "It usually reads low, and it failed its check on films. For about 55 bulk oxide glasses at room temperature, it gave a median 0.8 of the measured value, and 0.65 to 1.1 for eight in ten. About a quarter of those were measured as diffusivities, which we multiplied by our own heat capacities. For 19 oxide and nitride films the median was 0.8 too, but that range was 0.5 to 1.6, and it predicted the changes between one laboratory's films no better than assuming none. In–Zn and In–Ga–Zn oxides read 0.45 to 0.75, and no oxide of Hf or Zr could be checked. Other temperatures are nearly unchecked, and the cold values can be much lower still, as Si₃N₄'s was at 100 K.", "numerical_tests": "In tests on three to fourteen oxide cells each, other k-points, a higher cutoff or HSE06 moved the value at 300 K by under 2%. Twice the atoms moved Al₂O₃'s by 2%, and SiO₂'s by −1 ± 8%. VASP's force constants, with our own sum, agreed within 3% in two cells.", "cautions": ["Some of these results are doubtful; see the notes after them."], "at_300_k_w_per_m_k": 0.869, "its_standard_error_over_the_cells": 0.02, "by_cell_at_300_k_w_per_m_k": {"1": 0.811, "2": 0.83, "3": 0.904, "4": 0.882, "5": 0.906, "6": 0.881}, "thermal_diffusivity_at_300_k_mm2_per_s": 0.35, "by_temperature_w_per_m_k": {"100 K": 0.396, "150 K": 0.568, "200 K": 0.7, "250 K": 0.798, "300 K": 0.869, "400 K": 0.96, "500 K": 1.01, "600 K": 1.04}, "notes_on_the_results": {"cautions": ["In cell 5, some interpolated modes away from Γ are imaginary, and are left out."]}}, "minimum_thermal_conductivity": {"method": "Cahill and Pohl's formula, for comparison, with the speeds of sound from Voigt's averages of VASP's r²SCAN+rVV10 elastic constants. For those a learned potential proposed how the ions follow a strain.", "known_error": "For about 75 oxides and nitrides, the value at 300 K was a median 1.0 times the measured one, and 0.7 to 1.6 for eight in ten. Such cells' Young's moduli average about a fifth under the measured ones, so the speeds are probably a tenth low.", "longitudinal_and_transverse_speeds_km_per_s": [5.36, 2.84], "at_300_k_w_per_m_k": 1.0, "at_high_temperature_w_per_m_k": 1.2}, "thermodynamics": {"method": "Our harmonic sums over the same r²SCAN+rVV10 modes of our DFT code, at constant volume.", "known_error": "They weren't checked against measurements. They leave out anharmonicity, expansion, the glass transition and the configurational entropy.", "heat_capacity_j_per_g_k": {"100 K": 0.141, "150 K": 0.219, "200 K": 0.283, "250 K": 0.333, "300 K": 0.37, "400 K": 0.421, "500 K": 0.451, "600 K": 0.469}, "vibrational_entropy_at_300_k_j_per_k_and_mole_of_atoms": 17.7, "zero_point_energy_mev_per_atom": 77.3}, "vibrations": {"method": "Our sums over the same harmonic r²SCAN+rVV10 modes and Allen–Feldman diffusivities of our DFT code, with the cells pooled. A participation ratio is 1 where all atoms share a mode's energy equally.", "known_error": "They weren't checked against measurements. In four cells of various glasses, VASP's wavenumbers agreed within about 5 cm⁻¹ (root mean square). So small a cell describes the lowest band poorly, and overstates a localised mode's participation ratio.", "columns": ["per cent of the modes", "their mean diffusivity in mm²/s", "per cent of the conductivity at 300 K", "their mean participation ratio at Γ", "per cent of the infrared intensity at Γ, by the Born charges of every cell"], "by_wavenumber_per_cm": {"0 to 100": [7.4, 0.599, 17.5, 0.19, 0.7], "100 to 200": [15.8, 0.382, 23.2, 0.29, 4.2], "200 to 300": [15.5, 0.332, 18.4, 0.4, 12.3], "300 to 400": [13.5, 0.316, 13.7, 0.39, 18.8], "400 to 500": [13.3, 0.315, 11.7, 0.37, 18.1], "500 to 600": [11.7, 0.281, 7.7, 0.33, 16.3], "600 to 700": [8.2, 0.298, 4.7, 0.29, 10.3], "700 to 800": [6.1, 0.238, 2.2, 0.2, 5.3], "800 to 900": [4.1, 0.12, 0.6, 0.09, 4.8], "900 to 1000": [2.6, 0.119, 0.3, 0.06, 4.9], "1000 to 1100": [1.4, 0.089, 0.1, 0.04, 3.5], "1100 to 1200": [0.2, 0.067, 0.0, 0.02, 0.7], "1200 to 1300": [0.1, 0.02, 0.0, 0.02, 0.1]}}, "dielectric_response": {"method": "Perturbation theory in r²SCAN+rVV10 by our DFT code, on a shifted 2×2×2 mesh, with the ions' part from the harmonic modes at Γ. One soft mode can dominate that part in a cell, so these are medians over every cell.", "known_error": "These weren't themselves checked against measurements. In 356 oxide cells both constants were a median 2% above those of a method in VASP, whose static constant erred by about 25% against measured oxides. That one was 1.6 to 1.8 times too high for five of nine films with much La or Zr, and only 0.4 to 0.6 of the four highest measured constants, those of Nb₂O₅, SrTa₂O₆, LaLuO₃ and a bismuth borate.", "electronic_dielectric_constant": 3.87, "static_dielectric_constant": 16.2, "mean_born_charges_e": {"Al": 3.04, "Hf": 4.86, "O": -2.27, "Si": 3.52, "Zr": 4.96}}, "run_times": ["r²SCAN+rVV10 relaxation, perturbation theory with a field and Allen–Feldman sums in our DFT code, 6 runs (98 to 103 atoms): 501 to 702 s each on 16 vCPUs (AMD EPYC)."]}